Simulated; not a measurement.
{"material": "amorphous SiO₂/largely crystalline HfO₂ with an oxide layer of 75% Sn and 25% C", "family": "dipole layers between amorphous silica and largely crystalline hafnia", "design": {"dopant": "C", "codopant": "Sn", "share": 75}, "added_cations_1e14_per_cm2": {"C": 1.81, "Sn": 5.44}, "method": "Learned potentials made this structure. NEP89 quenched the two films, and PET-MAD relaxed them, and then, with every mass set to 25 u, melted the middle of the stack at 5000 K, held it at 3200 K for 4.5 ps, cooled it to 1400 K in 9 ps and then to 100 K, and relaxed it. r²SCAN at 500 eV (PAW, Γ point, dipole correction) then relaxed it for up to 12 steps, towards 0.12 eV/Å. Atoms tagged 0 stayed where the potentials put them, and those tagged 2 moved as one body. The undoped stacks' and crystalline oxides' values were calculated beforehand in the DFT code, with the same PAW files. A threshold shift is the vacuum step of a blank, which is the same stack with a layer of HfO₂, less this stack's. In trials with C alone, no chain of bonds joined the silica to the hafnia in 12 of 16 cells. The shift of such a cell is that of two separate faces with the oxide between them, and not of a bonded gate stack. About half of the carbon was free CO₂.", "check_against_measurements": "This method missed its check: for six elements, differences between mean shifts were 0.32 V off, where 0.25 was allowed and predicting no change gives 0.44. That supports a large change's direction, and not its size. The other quantities are unchecked. No measured shift was compared for C. No measured shift was compared for Sn.", "limits": "There is no silicon channel, gate metal or fixed charge, and the layer was put at the interface by hand. The potentials have no explicit long-range electrostatics. PET-MAD's energies favour large dipoles more than r²SCAN's do, so it probably exaggerates differences between layers. The slab's free faces can set its gap. The melt's height is fixed by an assumed volume for each oxide, which the added thickness mostly repeats.", "note": "This is one small glass. Its step scatters from glass to glass by 0.6 to 1.2 V, depending on the layer, so only the mean of many is a prediction. A state's shares are as the DFT code divides it among the atoms, and another division would give other shares.", "zero_of_the_shifts": "The blank only adds HfO₂ to HfO₂, which should shift nothing, yet its vacuum step lies 0.26 ± 0.05 V from that of the stack with no layer, for an unknown cause. So the zero of these shifts is unsure by about that much, and those from the blank were mostly more negative than the measured ones. This layer's mean shift is negative from the blank and positive from the stack with no layer, so the calculation doesn't show which way it moves a threshold.", "threshold_shift_of_all_cells_V": {"mean": -0.036, "standard_error": 0.083, "cells": 109, "mean_from_the_stack_with_no_layer": 0.243}, "r2SCAN": {"vacuum_step_hafnia_less_silica_eV": -2.119, "slab_gap_eV": 2.046, "highest_filled_state_shares": {"O": 0.94, "Si": 0.0, "Hf": 0.02, "C": 0.03, "Sn": 0.0}, "lowest_empty_state_shares": {"O": 0.57, "Si": 0.02, "Hf": 0.04, "C": 0.0, "Sn": 0.37}, "threshold_shift_V": 0.78, "largest_force_left_eV_per_angstrom": 0.083, "dopants": {"C": {"effective_coordination_number": 2.85, "oxygen_bond_angstrom": 1.272, "share_of_its_oxygens_on_Si": 0.0, "share_of_its_oxygens_on_Hf": 0.67}, "Sn": {"effective_coordination_number": 4.53, "oxygen_bond_angstrom": 2.011, "share_of_its_oxygens_on_Si": 0.42, "share_of_its_oxygens_on_Hf": 0.5}}, "Si_O_Si_bridges": 39, "oxygens_on_one_Si": 18, "O_O_bonds": 0}, "structure_from_the_learned_potentials": {"cell_angstrom": [10.5, 10.5, 30.0], "elements": "O Si O O O O Si O O O Si O O O Si O O Si O Si O Si O O O Si O Si Si O Si Si O O O O Si O O O O O Si O O O O O Si Si Si Si O O O O O O O O Si O O Si Si Si O O Si O Si O Hf O O O Hf Hf Hf O O O Hf Hf O O O Hf Hf O O Hf O O O O Hf O O Hf Hf Hf O O O O O O Hf O Hf O O O O O Hf O Hf Hf O Hf O Hf O O O O O O Hf O Hf O O O O O Hf Hf O O O O O O O C Sn O Sn O Sn O O O Sn Sn O O O O Sn C O O O O", "tags": "101011110110010110111010100010111101110000100001001010100100000101101100222222211122122112121111122112221122211121212121212121212211221212111211111111111111111111111111", "positions_angstrom": [[7.489, 0.3, 17.018], [9.276, 6.598, 9.024], [0.523, 5.17, 11.754], [2.996, 5.014, 5.307], [5.953, 8.857, 17.526], [7.796, 9.733, 11.027], [7.073, 6.496, 13.24], [0.089, 10.201, 12.233], [1.563, 6.036, 7.038], [8.92, 6.258, 10.536], [9.85, 6.292, 11.875], [9.256, 2.443, 7.592], [2.486, 1.594, 9.032], [5.116, 8.993, 11.133], [8.118, 1.306, 7.481], [9.208, 1.833, 12.156], [3.332, 4.744, 11.879], [5.619, 5.34, 8.578], [3.86, 0.764, 11.427], [3.721, 9.766, 10.776], [6.0, 5.482, 12.508], [3.418, 9.474, 7.562], [5.709, 5.487, 17.47], [8.483, 7.932, 8.506], [4.206, 1.651, 13.924], [4.455, 5.193, 6.01], [5.246, 6.572, 5.648], [1.819, 4.564, 6.375], [7.277, 9.606, 18.085], [4.248, 5.209, 7.668], [4.901, 1.471, 12.466], [1.158, 2.268, 9.741], [1.634, 4.026, 13.723], [10.464, 1.154, 9.75], [0.328, 7.123, 8.971], [6.862, 8.08, 12.835], [1.1, 8.922, 12.41], [1.582, 2.851, 11.216], [0.644, 3.569, 8.879], [4.739, 2.2, 7.724], [10.146, 8.079, 6.597], [4.772, 8.794, 6.986], [6.477, 9.4, 11.938], [6.522, 4.073, 8.059], [7.016, 1.912, 6.447], [3.622, 9.763, 9.164], [6.17, 6.789, 8.106], [8.899, 0.418, 14.322], [5.922, 2.996, 6.968], [5.887, 7.631, 6.733], [9.969, 0.834, 13.202], [8.675, 8.676, 7.08], [5.313, 2.966, 11.885], [8.685, 10.321, 7.129], [2.382, 9.077, 11.423], [0.257, 4.085, 6.272], [2.465, 3.141, 6.896], [8.667, 6.1, 12.975], [2.119, 8.528, 7.415], [7.323, 1.287, 8.896], [10.026, 3.853, 7.725], [3.101, 0.407, 6.828], [5.366, 3.873, 5.708], [4.963, 4.569, 11.641], [0.922, 7.451, 7.477], [1.046, 6.0, 18.881], [6.913, 6.232, 14.828], [9.201, 5.213, 8.126], [1.789, 4.209, 12.103], [5.274, 5.092, 10.124], [3.167, 1.871, 7.576], [7.318, 8.254, 6.243], [9.687, 2.418, 23.163], [8.332, 9.422, 24.624], [3.082, 5.918, 24.633], [8.332, 5.918, 24.625], [9.7, 5.917, 23.156], [7.03, 4.166, 24.262], [9.7, 9.42, 23.154], [9.333, 5.792, 21.092], [7.555, 2.802, 15.449], [3.25, 0.662, 16.364], [1.785, 7.668, 24.263], [7.037, 7.669, 24.254], [4.177, 0.562, 18.939], [8.274, 0.682, 22.673], [5.882, 2.42, 24.691], [0.226, 2.389, 19.128], [8.779, 7.562, 20.234], [3.024, 4.161, 22.682], [1.95, 5.94, 17.566], [1.777, 0.67, 24.27], [0.048, 7.289, 18.941], [4.078, 9.507, 21.122], [4.246, 5.988, 21.025], [8.279, 5.618, 18.89], [5.521, 6.225, 19.38], [0.63, 2.418, 24.693], [5.553, 4.166, 22.878], [3.699, 5.116, 16.918], [2.678, 4.211, 20.581], [4.448, 5.919, 23.161], [0.304, 4.166, 22.88], [5.892, 5.924, 24.683], [1.682, 9.304, 20.151], [9.498, 2.507, 20.923], [3.036, 7.671, 22.679], [5.552, 0.672, 22.878], [4.435, 2.42, 23.17], [1.45, 0.845, 18.783], [2.809, 0.612, 20.422], [10.461, 10.32, 16.554], [5.893, 9.417, 24.684], [2.708, 3.334, 16.349], [5.562, 7.67, 22.867], [8.676, 4.974, 16.802], [7.03, 0.671, 24.262], [6.849, 7.359, 20.162], [4.447, 9.42, 23.162], [1.75, 9.98, 15.595], [3.073, 2.421, 24.651], [0.272, 9.568, 18.46], [8.274, 4.16, 22.674], [8.13, 4.115, 20.576], [0.64, 5.922, 24.687], [8.658, 8.741, 18.367], [3.081, 9.422, 24.635], [4.134, 2.464, 20.955], [0.304, 0.673, 22.879], [3.022, 0.682, 22.684], [3.013, 7.873, 20.632], [1.96, 9.002, 17.377], [1.779, 4.166, 24.269], [8.324, 2.42, 24.642], [3.786, 4.244, 18.911], [0.314, 7.669, 22.87], [9.48, 0.768, 18.958], [8.287, 7.671, 22.669], [8.268, 0.643, 20.558], [4.058, 9.42, 17.638], [9.393, 9.368, 20.981], [0.64, 9.416, 24.686], [8.749, 3.535, 18.548], [10.375, 2.564, 16.683], [3.789, 8.97, 15.527], [1.47, 8.918, 13.986], [7.012, 2.218, 20.424], [3.928, 7.727, 15.001], [6.783, 4.588, 15.873], [4.882, 4.123, 15.372], [4.434, 2.18, 15.804], [4.054, 7.524, 13.824], [1.156, 2.945, 15.228], [0.82, 1.262, 14.199], [4.019, 7.692, 18.898], [5.583, 2.553, 17.414], [5.336, 2.58, 19.353], [8.808, 1.316, 16.067], [3.88, 6.805, 15.929], [0.179, 7.657, 12.052], [1.85, 6.145, 20.332], [6.899, 10.198, 19.56], [8.627, 0.917, 10.462], [8.602, 4.736, 18.029], [6.136, 0.385, 12.619], [0.731, 4.395, 19.167], [1.667, 2.46, 20.62], [6.238, 4.437, 20.005]]}, "structure_after_r2SCAN": {"cell_angstrom": [10.5, 10.5, 30.0], "elements": "O Si O O O O Si O O O Si O O O Si O O Si O Si O Si O O O Si O Si Si O Si Si O O O O Si O O O O O Si O O O O O Si Si Si Si O O O O O O O O Si O O Si Si Si O O Si O Si O Hf O O O Hf Hf Hf O O O Hf Hf O O O Hf Hf O O Hf O O O O Hf O O Hf Hf Hf O O O O O O Hf O Hf O O O O O Hf O Hf Hf O Hf O Hf O O O O O O Hf O Hf O O O O O Hf Hf O O O O O O O C Sn O Sn O Sn O O O Sn Sn O O O O Sn C O O O O", "tags": "101011110110010110111010100010111101110000100001001010100100000101101100222222211122122112121111122112221122211121212121212121212211221212111211111111111111111111111111", "positions_angstrom": [[7.235, 0.259, 16.707], [9.276, 6.598, 9.024], [0.502, 5.178, 11.694], [2.996, 5.014, 5.307], [5.733, 8.852, 17.422], [7.813, 9.715, 10.949], [7.051, 6.498, 13.167], [0.051, 10.214, 12.148], [1.563, 6.036, 7.038], [8.875, 6.249, 10.52], [9.811, 6.274, 11.848], [9.256, 2.443, 7.592], [2.486, 1.594, 9.032], [5.117, 8.973, 11.082], [8.118, 1.306, 7.481], [9.202, 1.887, 12.07], [3.308, 4.737, 11.856], [5.619, 5.34, 8.578], [3.836, 0.729, 11.405], [3.709, 9.732, 10.765], [5.984, 5.448, 12.478], [3.418, 9.474, 7.562], [5.43, 5.615, 17.241], [8.483, 7.932, 8.506], [4.213, 1.581, 13.863], [4.455, 5.193, 6.01], [5.246, 6.572, 5.648], [1.819, 4.564, 6.375], [7.052, 9.669, 17.88], [4.248, 5.209, 7.668], [4.902, 1.441, 12.404], [1.151, 2.254, 9.722], [1.576, 4.057, 13.671], [10.476, 1.123, 9.711], [0.328, 7.123, 8.971], [6.9, 8.065, 12.729], [1.042, 8.919, 12.332], [1.554, 2.837, 11.204], [0.644, 3.569, 8.879], [4.739, 2.2, 7.724], [10.146, 8.079, 6.597], [4.772, 8.794, 6.986], [6.488, 9.388, 11.855], [6.522, 4.073, 8.059], [7.016, 1.912, 6.447], [3.622, 9.763, 9.164], [6.17, 6.789, 8.106], [8.819, 0.443, 14.187], [5.922, 2.996, 6.968], [5.887, 7.631, 6.733], [9.923, 0.852, 13.105], [8.675, 8.676, 7.08], [5.278, 2.947, 11.839], [8.685, 10.321, 7.129], [2.354, 9.047, 11.389], [0.257, 4.085, 6.272], [2.465, 3.141, 6.896], [8.645, 6.049, 12.961], [2.119, 8.528, 7.415], [7.323, 1.287, 8.896], [10.026, 3.853, 7.725], [3.101, 0.407, 6.828], [5.366, 3.873, 5.708], [4.936, 4.547, 11.612], [0.922, 7.451, 7.477], [0.827, 6.11, 18.664], [6.817, 6.297, 14.751], [9.201, 5.213, 8.126], [1.762, 4.213, 12.048], [5.248, 5.092, 10.11], [3.167, 1.871, 7.576], [7.318, 8.254, 6.243], [9.437, 2.54, 22.968], [8.082, 9.544, 24.428], [2.831, 6.04, 24.438], [8.081, 6.039, 24.43], [9.449, 6.039, 22.961], [6.78, 4.287, 24.067], [9.449, 9.541, 22.959], [9.1, 5.904, 20.904], [7.434, 2.844, 15.29], [3.099, 0.686, 16.223], [1.535, 7.789, 24.068], [6.786, 7.79, 24.059], [3.943, 0.722, 18.799], [8.023, 0.804, 22.478], [5.632, 2.542, 24.496], [-0.016, 2.518, 18.932], [8.539, 7.669, 20.05], [2.773, 4.282, 22.487], [1.775, 6.049, 17.375], [1.527, 0.792, 24.075], [-0.165, 7.398, 18.754], [3.843, 9.612, 20.919], [4.02, 6.104, 20.823], [8.058, 5.738, 18.7], [5.287, 6.358, 19.161], [0.379, 2.54, 24.497], [5.302, 4.288, 22.683], [3.475, 5.202, 16.658], [2.466, 4.331, 20.381], [4.197, 6.04, 22.965], [0.053, 4.287, 22.685], [5.641, 6.045, 24.488], [1.43, 9.428, 20.042], [9.253, 2.616, 20.731], [2.786, 7.792, 22.484], [5.301, 0.794, 22.683], [4.185, 2.541, 22.974], [1.198, 0.951, 18.646], [2.554, 0.745, 20.258], [10.27, 10.38, 16.422], [5.642, 9.538, 24.489], [2.566, 3.349, 16.227], [5.312, 7.792, 22.671], [8.471, 5.064, 16.631], [6.78, 0.793, 24.067], [6.613, 7.465, 19.977], [4.196, 9.542, 22.967], [1.577, 10.01, 15.498], [2.823, 2.543, 24.456], [0.038, 9.673, 18.338], [8.024, 4.281, 22.479], [7.879, 4.233, 20.394], [0.39, 6.044, 24.492], [8.432, 8.833, 18.205], [2.831, 9.543, 24.439], [3.9, 2.594, 20.796], [0.053, 0.794, 22.684], [2.772, 0.804, 22.489], [2.758, 7.988, 20.451], [1.761, 9.117, 17.319], [1.528, 4.287, 24.074], [8.073, 2.542, 24.447], [3.572, 4.29, 18.707], [0.064, 7.791, 22.675], [9.209, 0.911, 18.719], [8.037, 7.792, 22.474], [8.028, 0.773, 20.345], [3.864, 9.513, 17.525], [9.154, 9.498, 20.769], [0.389, 9.537, 24.491], [8.512, 3.641, 18.384], [10.182, 2.625, 16.548], [3.592, 8.891, 15.522], [1.378, 8.91, 13.914], [6.758, 2.344, 20.272], [3.803, 7.794, 14.755], [6.613, 4.615, 15.705], [4.74, 4.117, 15.198], [4.303, 2.207, 15.7], [4.176, 7.88, 13.615], [0.992, 2.982, 15.129], [0.758, 1.27, 14.117], [3.752, 7.773, 18.711], [5.486, 2.57, 17.273], [5.09, 2.692, 19.182], [8.631, 1.33, 15.931], [3.516, 6.67, 15.364], [0.107, 7.661, 11.996], [1.623, 6.242, 20.121], [6.671, 10.357, 19.311], [8.638, 0.903, 10.412], [8.384, 4.841, 17.858], [6.156, 0.38, 12.523], [0.47, 4.518, 18.918], [1.43, 2.608, 20.427], [6.008, 4.558, 19.774]]}, "run_times": ["melt and quench of 2 cells with the learned potential PET-MAD, 64 runs (168 atoms): 2,251 to 5,944 s each on 4 vCPUs (AMD EPYC, Intel Xeon).", "r²SCAN relaxation, 119 runs (168 atoms): 182 to 920 s each on 16 vCPUs (AMD EPYC, Intel Xeon).", "HSE06 single point, 4 runs (168 atoms): 528 to 928 s each on 16 vCPUs (AMD EPYC, Intel Xeon)."]}